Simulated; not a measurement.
{"formula": "RbCuScSe3", "space_group": "P2_1/m", "property": "orbital make-up of the electronic states", "method": {"name": "r²SCAN+rVV10, with Löwdin's projections of the states", "program": "our DFT code", "known_error": "In our tests on 61 crystals, our DFT code and VASP agreed within 0.05 eV on a centre and 1 point on a share nine times in ten, but another choice of orbitals often changes a share by 10 to 60% of itself, and typically moves a centre by 0.1 eV, or by 0.3 for an early metal's d and 0.7 for a metal's p."}, "notes": ["Our DFT code projects the states on free atoms' orbitals, made orthogonal by Löwdin's method, and our own script averages over energy, so counts and shares are approximate.", "A shell's centre is the mean energy of the middle 80% of its filled states, over all its element's atoms, and its marks are the means around their 10% and 90% points. Its count includes its share of the bonds, so a formally empty shell has one too.", "Energies are from the Fermi level, and states are counted down to −12 eV, or −17 for Rb 4p, Sc 3d and Se 4p. A shell may have gaps between its marks, so its centre is a mean and needn't be a level. Weight in a distant band can pull a mark far out, and the centre too.", "Densities of states are of both spins, and are converged to about 5%, except beside narrow peaks and in dips. Those at the Fermi level are averaged over about 0.1 eV, so beside a steep edge they take in its tail.", "The empty d shell of Rb isn't projected on, though those of Ca, Sr and Ba are. So the other atoms' figures take in part of that weight, and can read up to about a fifth higher than they would beside one of those three.", "The rest of the states lies in shells that aren't named, such as most elements' outer s, or in no orbital, as between the atoms. Most metals' empty p shells aren't projected on, so their neighbours' counts and shares take in part of that weight.", "The d shell of Sc is wide enough to take in part of the neighbours' states, so its weight in the filled states and at the Fermi level can be too high.", "These states are calculated without spin–orbit coupling, which would split Rb 4p and Se 4p."], "structure": {"cell": {"a": 9.147, "b": 3.845, "c": 9.649, "beta": 113.74}, "sites": [["Rb", "2e", 0.2177, 0.25, 0.2451], ["Cu", "2e", 0.0804, 0.25, 0.599], ["Sc", "2e", 0.675, 0.25, 0.1423], ["Se", "2e", 0.1206, 0.25, 0.8602], ["Se", "2e", 0.5252, 0.25, 0.8402], ["Se", "2e", 0.7924, 0.25, 0.4569]], "relaxed_in": "r²SCAN+rVV10", "starting_structure": "a calculated one from the Alexandria database"}, "values": {"filled_shells": {"Rb 4p": {"electrons_per_atom": 6.0, "centre_eV": -10.62, "lower_mark_eV": -11.0, "upper_mark_eV": -10.5}, "Cu 3d": {"electrons_per_atom": 9.6, "centre_eV": -2.41, "lower_mark_eV": -3.7, "upper_mark_eV": -0.8}, "Sc 3d": {"electrons_per_atom": 1.7, "centre_eV": null, "lower_mark_eV": null, "upper_mark_eV": -0.8}, "Se 4p": {"electrons_per_atom": 4.8, "centre_eV": -2.14, "lower_mark_eV": -4.1, "upper_mark_eV": -0.5}}, "states_at_the_fermi_level_per_eV_per_atom": 0.44, "mean_states_per_eV_per_atom_in_ranges_from_the_fermi_level": {"−1.5 to 0 eV": 0.94, "−0.3 to 0 eV": 0.6, "0 to 0.3 eV": 0.3, "0 to 1.5 eV": 0.11}, "shares_at_the_fermi_level_percent": {"Se 4p": 66, "Cu 3d": 25, "Sc 3d": 5, "the rest": 4}, "states_at_the_fermi_level_per_eV_per_atom_of_its_element": {"Cu 3d": 0.67, "Sc 3d": 0.14, "Se 4p": 0.58}}, "ground_state": {"method": "r²SCAN+rVV10", "program": "our DFT code", "energy_above_hull_meV_per_atom": 20, "magnetic_order": "none"}, "notes_on_the_results": {"notes": ["Part of Sc 3d lies far down, among the s bands, which pull its lower mark down to −8.2 eV, and can pull its centre too, which comes out at −2.14 eV, so neither is given as a value.", "Within 1.5 eV of the Fermi level the density of states, per eV and atom and averaged over about 0.1 eV, is highest (1.51) at −1.35 eV. Within 1.5 eV of the Fermi level it is lowest (0.000) at +1.45 eV."]}, "run_times": {"this_property": ["Our DFT code, r²SCAN+rVV10 single point with density of states (12 atoms, 180 k-points, 1,088-point k-mesh for the density of states): 1.7 min on 16 vCPUs (Intel Xeon)."]}}